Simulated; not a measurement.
{"title": "A matched pair for the selective deposition of Mo: MoCl₅, with MeSH as the inhibitor, on Mo(110) and on SiO₂", "precursor": "MoCl₅ [molybdenum pentachloride]", "inhibitor": "MeSH [methanethiol]", "co-reactant": "H₂ [hydrogen]", "series": ["Selective deposition: MoCl₅ [molybdenum pentachloride], after each inhibitor, on two surfaces. The first is bare Mo(110), and the second is amorphous SiO₂ with 4.1 OH per nm²"], "method": "Plane-wave PAW DFT, on periodic slabs. Learned potentials quenched any glass and proposed the poses and paths, and r²SCAN+rVV10 refined the lowest, so it gives the structures, bond lengths and charges. The other functionals' energies are single points on those structures, with hybrids only where the slab has a gap. A lower pose or path may exist, and only a few sorts of first reaction were searched. On a layer those were up to three sorts at what is left of the surface, and one attack on the inhibitor.", "known_errors": "Such calculations failed our test of whether they predict a measured selectivity. A kinetic rule, which we fixed beforehand, turned their energies into a call of growth on one surface, on the other, or with no selectivity. It was right for 22 of 50 published cases (44%), where always saying “no selectivity” is right for 25. Of the 25 selective cases it got 6 and had 3 backwards, and it called 9 of the other 25 selective. Where all the functionals agreed it was right for 19 of 38. On 24 further cases it got 11, as does that same guess. This tests the slabs, the energies and that rule together, and says nothing of any one energy's accuracy. The simpler comparisons of rates that are given here weren't tested themselves, and neither they nor the methods' agreement should be read as a forecast of whether or where a film grows. Each surface is one small, ideal patch, which is taken to stay as it is. A rate is that of the most reactive site that was found, however scarce, so a face with few such sites can seem as reactive as one with many. Steps, grain boundaries, dirt, later reactions, the precursor's decomposition in the gas and the growth of nuclei are left out, so a ratio of first steps' rates isn't a film's selectivity. This method's transition states missed our check against measurements: r²SCAN+rVV10 put 18 of 19, mostly of small molecules on silicon and metals, lower against the gas than experiments do, and was off by 0.38 eV on average (76% of their mean size, or 3.7 decades in a rate at 250 °C), and rev-vdW-DF2 by 0.30 eV (59%). A second check judged r²SCAN+rVV10's mean errors by pass marks that we fixed beforehand. Its measurements are mostly of small molecules, and its desorptions mostly of weakly bound ones, near 200 K. The 55 free-energy barriers to desorption from metals were 22% off, mostly too high, which passes, but is no better than guessing one value for all (rev-vdW-DF2 was 30% off, mostly too low, and misses). Without Au and Ag r²SCAN+rVV10's error is 32%, which would miss. The 31 on bare oxides and graphite were 18% off, which passes (rev-vdW-DF2 was 29% off, and misses). The 20 prefactors of desorption were 1.5 decades off, mostly too high, which only just passes, but is no better than guessing one value for all. The 16 free-energy barriers to a first reaction on metals were 26% off, mostly too low, which misses (rev-vdW-DF2 was 26% off, mostly too low, and misses). The 14 free-energy barriers to a layer's decomposition on metals were 51% off, mostly too high, which misses, and is no better than guessing one value for all (rev-vdW-DF2 was 50% off, and misses). The worst was four times too high, in a perfect layer that left its fragments no free site, and 3 more layers gave no value. The 10 chances that a precursor reacts at a collision were 4.2 decades off, too high in 8, which misses, and is no better than guessing one value for all (rev-vdW-DF2 was 4.0 decades off, too high in 8, and misses). About half of those references are our estimates from the dose that saturates a face, whereas the calculation is for its best site. The 12 chances that H₂ or CH₄ reacts at a collision with a metal were 1.6 decades off, too high in 12, which passes (rev-vdW-DF2 was 1.0 decades off, too high in 10, and passes). The 43 full layers' densities were 27% off, which misses. On metals the outcome was right for 42 of 43 molecules that react on heating, and 18 of 27 that leave whole, which misses. Another 5 of its slowest cases hadn't ended. No rate was checked for a precursor of Mo, Ru or Hf, on a native oxide, or for any precursor on a layer. The SiO₂ slab isn't in its lowest form. The values here count from the slab as it was prepared, unless they say otherwise.", "definitions": "Energies are electronic ones, in eV, with no zero-point term. A binding energy, a top and a reaction energy count from the surface and the molecule apart, and are negative where they lie lower. A reaction's top is its highest saddle, or what stands in for one, and its products may lie higher still. Its barrier is that top above the whole molecule's bound state, as it's given. No barrier was searched between that state and the gas or a path's start, so the desorption barrier is taken as the binding's size. A reaction's values are those of the site where its path was followed, and its product may lie lower at another. A table of the fastest reaction's rates takes each method's own fastest at each temperature. But on a layer each reaction's way in from the gas was followed too, and gives the top where it's the harder step. A layer's loss counts from the intact layer, with any co-reactant apart. It's that of one of the better-held molecules, so a weaker one may go sooner, and the last ones later. A method that has no value for it is given r²SCAN+rVV10's in the fates. Those and the uptakes are a freshly dosed layer's, before any co-reactant. A star marks what is bound to the surface, and ·H a molecule or ligand that has taken up a hydrogen.", "rates": {"about": "Rates are by transition-state theory, from each named method's energies on r²SCAN+rVV10's structures, with a value for each temperature. The spread is the range of the methods' logarithms. rev-vdW-DF2 and optB88-vdW are close kin, so their agreement shows little. Gases are ideal, with their translation, rigid rotation, symmetry number and spin. Calculated vibrations are r²SCAN+rVV10's harmonic ones, of the whole molecule and of the surface's light atoms that it engages. A small imaginary one counts as real, and any under 50 cm⁻¹ is raised to that. Vibrations from the clean face are r²SCAN+rVV10's harmonic ones for the same sort of state without the inhibitor, so they leave out any entropy that crowding takes. Estimated vibrations come from a rule of ours, which turns a gas's rigid motions into soft vibrations and is fitted to calculated ones, so their prefactors are only typical ones. On 919 calculated states, most of them outside that fit, it misses the free energy's thermal part by 12% on average (about 13-fold in a rate at 280 °C), and by far more with bulky ligands, so it's shifted to match a like calculated state where there is one. Every site is taken to cover 0.2 nm², to match the calculated one, to ignore its neighbours and to trap each molecule that strikes it while it's empty. Desorption follows from that by detailed balance. “At once” marks a constant over kT/h, about 10¹³ s⁻¹, where this theory fails and no spread is given. A reaction's rate is how fast an unreacted site is converted for good, if that were its only reaction. A product can fall back until its by-product leaves, or until a further step uses it up, which is assumed to take a second. Only the time that a site spends unreacted is counted, so a rate can exceed that step's. A reaction with no barrier, whose product lies below the bound molecule, is taken straight from the gas, with no wait as that molecule, so its rate is an upper limit. A layer's group that leaves as a molecule counts as lost only once it's in the gas. An H atom that splits off an arriving molecule on a metal is assumed not to return. The rate includes the wait for a molecule, so it can't exceed the collisions, and methods that all reach that limit may still differ on the barrier. Tunnelling, other conformers and a weakly bound molecule's free gliding are left out, so the spread isn't the whole error. These are single steps on an ideal face, and not rates of growth.", "celsius": [250, 400, 550], "pressures_Pa": {"precursor": 10, "inhibitor": 100, "co-reactant": 100}}, "surfaces": {"Mo(110)": {"is": "bare Mo(110)", "work_function_eV": {"r²SCAN+rVV10": 4.74}}, "SiO₂": {"is": "amorphous SiO₂ with 4.1 OH per nm²", "note": "This is one patch of 1.5 nm² of one glass, whose sites differ from each other and from other patches'. It has strained small rings, and hollows about 5 Å deep.", "slab's_band_edges_from_the_vacuum_eV": {"r²SCAN+rVV10": {"highest_filled": -8.15, "lowest_empty": -1.93}, "HSE06-D3(BJ)": {"highest_filled": -9.09, "lowest_empty": -1.75}}}}, "precursor_on_the_clean_surfaces": {"Mo(110)": {"cell": "1.12 nm², 64 atoms before the gas, 3×3 k-points and 510 eV", "doubts": ["Some of these results are doubtful; see the notes after them."], "whole_molecule": {"held_by": "4 bonds between its Mo and the face's Mo and 8 bonds between its Cl and the face's Mo", "shortest_distances_Å": {"its Mo to the face's Mo": 2.58, "its Cl to the face's Mo": 2.41}, "its_most_stretched_bond": "Mo–Cl, by 16%", "bader_charge_of_the_bound_molecule_e": -1.8, "binding_energy_eV": {"r²SCAN+rVV10": -6.78, "rev-vdW-DF2": -6.31, "optB88-vdW": -6.23, "spread": "0.55 eV (8%)"}, "vibrations": "calculated", "desorption": {"log10_prefactor_per_second_at_400_C": 17.4, "log10_rate_constant_per_second": {"r²SCAN+rVV10": [-46.6, -32.3, -23.3], "rev-vdW-DF2": [-42.0, -28.8, -20.4], "optB88-vdW": [-41.3, -28.2, -19.9], "spread": [5.3, 4.1, 3.4]}}}, "fastest_reaction_by_r²SCAN+rVV10_at_400_C": {"equation": "MoCl₅ → MoCl₄* + Cl*", "doubts": ["Some of these results are doubtful; see the notes after them."], "sort": "scission of its Mo–Cl bond", "bader_charge_of_the_gas's_atoms_at_its_end_e": -2.19, "reaction_energy_eV": {"r²SCAN+rVV10": -7.56, "rev-vdW-DF2": -6.98, "optB88-vdW": -6.85, "spread": "0.71 eV (9%)"}, "vibrations": "calculated", "notes_on_the_results": {"doubts": ["No barrier was found on the path to its product, so its rate is an upper limit."]}}, "notes_on_the_results": {"doubts": ["The search for poses also met a reacted state (MoCl₅ → MoCl₃* + Cl* + Cl*) at about -7.7 eV in r²SCAN+rVV10, below the bound molecule and every product on the surface that is given. No path to it is given, so the molecule may be held more firmly than these values and rates suggest."]}}, "SiO₂": {"cell": "1.45 nm², 101 atoms before the gas, 1×1 k-points and 540 eV", "whole_molecule": {"held_by": "1 bond between its Mo and the face's O and 1 hydrogen bond between its Cl and the face's H", "shortest_distances_Å": {"its Mo to the face's O": 2.28, "its Cl to the face's H": 2.11}, "bader_charge_of_the_bound_molecule_e": -0.04, "binding_energy_eV": {"r²SCAN+rVV10": -1.08, "rev-vdW-DF2": -0.9, "optB88-vdW": -1.18, "HSE06-D3(BJ)": -1.15, "spread": "0.28 eV (26%)"}, "vibrations": "calculated", "desorption": {"log10_prefactor_per_second_at_400_C": 17.6, "log10_rate_constant_per_second": {"r²SCAN+rVV10": [8.3, 10.4, 11.7], "rev-vdW-DF2": [10.0, 11.7, 12.8], "optB88-vdW": [7.4, 9.7, 11.1], "HSE06-D3(BJ)": [7.6, 9.9, 11.3], "spread": [2.6, 2.0, 1.7]}}}, "fastest_reaction_by_r²SCAN+rVV10_at_400_C": {"equation": "O–H* + MoCl₅ → O–MoCl₄* + HCl", "doubts": ["Some of these results are doubtful; see the notes after them."], "sort": "exchange of its Cl with the face's O–H", "lengths_at_its_top_Å": {"O–H, parting": 1.83, "H–Cl, forming": 1.31, "Mo–O, forming": 1.96}, "reaction_energy_with_the_by_product_in_the_gas_eV": {"r²SCAN+rVV10": -0.2, "rev-vdW-DF2": -0.15, "optB88-vdW": -0.4, "HSE06-D3(BJ)": -0.35, "spread": "0.25 eV (125%)"}, "the_same_with_the_product_settled_to_a_lower_form_which_the_rates_do_not_use_eV": {"r²SCAN+rVV10": -0.67, "rev-vdW-DF2": -0.5, "optB88-vdW": -0.65, "HSE06-D3(BJ)": -0.72, "spread": "0.22 eV (33%)"}, "desorption_barrier_of_the_by_product_eV": {"r²SCAN+rVV10": 0.34, "rev-vdW-DF2": 0.31, "optB88-vdW": 0.4, "HSE06-D3(BJ)": 0.37, "spread": "0.09 eV (26%)"}, "vibrations": "calculated", "log10_prefactor_per_second_at_400_C": 13.3, "notes_on_the_results": {"doubts": ["Another proposed path, which might be lower, came to nothing in DFT."]}}, "other_reactions": [{"equation": "MoCl₅ → MoCl₄* + Cl*", "no_result": "DFT followed it, but its top, its product or its rate was unsound, so its values are left out. As calculated it wasn't clearly faster than those that are given, though it might be."}]}}, "inhibitor_on_the_clean_surfaces": {"Mo(110)": {"cell": "1.12 nm², 64 atoms before the gas, 3×3 k-points and 510 eV", "whole_molecule": {"held_by": "2 bonds between its S and the face's Mo", "shortest_distances_Å": {"its S to the face's Mo": 2.43}, "bader_charge_of_the_bound_molecule_e": -0.2, "binding_energy_eV": {"r²SCAN+rVV10": -1.8, "rev-vdW-DF2": -1.63, "optB88-vdW": -1.57, "spread": "0.23 eV (13%)"}, "vibrations": "calculated", "desorption": {"log10_prefactor_per_second_at_400_C": 16.9, "log10_rate_constant_per_second": {"r²SCAN+rVV10": [0.8, 4.4, 6.7], "rev-vdW-DF2": [2.4, 5.7, 7.7], "optB88-vdW": [3.0, 6.1, 8.1], "spread": [2.2, 1.7, 1.4]}}}, "fastest_reaction_by_r²SCAN+rVV10_at_400_C": {"equation": "MeSH → CH₃S* + H*", "doubts": ["Some of these results are doubtful; see the notes after them."], "sort": "a reaction in which its S–H bond parts", "bader_charge_of_the_gas's_atoms_at_its_end_e": -1.07, "vibrations": "calculated", "notes_on_the_results": {"doubts": ["No barrier was found on the path to its product, so its rate is an upper limit."]}}, "other_reactions": [{"equation": "MeSH → SMe* + H*, by S–H scission"}, {"equation": "MeSH → CH₃S* + H*, by C–H scission", "doubts": ["Some of these results are doubtful; see the notes after them."], "notes_on_the_results": {"doubts": ["Its reaction energy is that of a lower form of the product, to which no way was calculated."]}}]}, "SiO₂": {"cell": "1.45 nm², 101 atoms before the gas, 1×1 k-points and 540 eV", "whole_molecule": {"held_by": "2 hydrogen bonds between its S and the face's H", "shortest_distances_Å": {"its S to the face's H": 2.36}, "bader_charge_of_the_bound_molecule_e": 0.07, "binding_energy_eV": {"r²SCAN+rVV10": -0.67, "rev-vdW-DF2": -0.67, "optB88-vdW": -0.79, "HSE06-D3(BJ)": -0.76, "ωB97M-V": -0.65, "spread": "0.14 eV (21%)"}, "vibrations": "calculated", "desorption": {"log10_prefactor_per_second_at_400_C": 15.3, "log10_rate_constant_per_second": {"r²SCAN+rVV10": [10.2, 11.3, 12.0], "rev-vdW-DF2": [10.2, 11.4, 12.1], "optB88-vdW": [9.1, 10.5, 11.3], "HSE06-D3(BJ)": [9.3, 10.7, 11.5], "ωB97M-V": [10.4, 11.5, 12.2], "spread": [1.3, 1.0, 0.9]}}}, "fastest_reaction_by_r²SCAN+rVV10_at_400_C": {"equation": "OH* + MeSH → SMe* + H₂O", "sort": "condensation of its S–H with the face's O–H group", "lengths_at_its_top_Å": {"S–H, parting": 1.8, "O–H, parting": 1.12, "Si–S, forming": 2.46, "H–O, forming": 1.06}, "reaction_energy_with_the_by_product_in_the_gas_eV": {"r²SCAN+rVV10": 0.76, "rev-vdW-DF2": 0.68, "optB88-vdW": 0.66, "HSE06-D3(BJ)": 0.65, "ωB97M-V": 0.76, "spread": "0.11 eV (14%)"}, "desorption_barrier_of_the_by_product_eV": {"r²SCAN+rVV10": 0.44, "rev-vdW-DF2": 0.37, "optB88-vdW": 0.46, "HSE06-D3(BJ)": 0.38, "ωB97M-V": 0.41, "spread": "0.09 eV (20%)"}, "vibrations": "calculated", "log10_prefactor_per_second_at_400_C": 10.8}, "other_reactions": [{"equation": "MeSH → SMe* + H*, by S–H scission, opening one of the face's Si–O bonds", "notes_on_the_results": {"doubts": ["At 400 °C its product mostly falls back.", "A path with a saddle 0.29 eV lower was passed over, for its poorer product or its other stages."]}}]}}, "inhibitor_layers": {"Mo(110)": {"form": "a layer of CH₃S from MeSH, held by S–Mo bonds (MeSH → CH₃S* + ½ H₂)", "doubts": ["Some of these results are doubtful; see the notes after them."], "height_Å": 4.2, "bonds_to_the_face": {"S–Mo": {"for_each_molecule": 2.8, "mean_Å": 2.46}}, "share_of_the_face_hidden_from_above": 0.98, "widest_opening_from_above_Å": 0.6, "widest_opening_with_one_missing_Å": 1.2, "energy_of_adding_the_first_eV": {"r²SCAN+rVV10": -2.74, "rev-vdW-DF2": -2.56, "optB88-vdW": -2.5, "spread": "0.24 eV (9%)"}, "loss_by_heat": {"equation": "CH₃S* → CH₃* + S*", "doubts": ["Some of these results are doubtful; see the notes after them."], "reaction_energy_eV": {"r²SCAN+rVV10": -0.16, "rev-vdW-DF2": -0.2, "optB88-vdW": -0.18, "spread": "0.04 eV (25%)"}, "vibrations": "calculated and estimated", "log10_rate_of_crossing_its_top_per_molecule_per_second": {"r²SCAN+rVV10": [6.5, 8.0, 8.9], "rev-vdW-DF2": [7.3, 8.6, 9.4], "optB88-vdW": [7.0, 8.3, 9.2], "spread": [0.8, 0.6, 0.5]}, "notes_on_the_results": {"doubts": ["By r²SCAN+rVV10 at 400 °C its product mostly falls back, so its rate of crossing is an upper limit on its decomposing by this path.", "In CH₃S* → CH₃* + S* nothing was followed to the gas. Its products lie where the path ended, which may be far above their lowest places. So the molecule may decompose nearly as fast as it crosses that top."]}}, "loss_by_H₂": {"equation": "CH₃S* + H₂ → MeSH + H*", "doubts": ["Some of these results are doubtful; see the notes after them."], "reaction_energy_with_the_by_product_in_the_gas_eV": {"r²SCAN+rVV10": 1.38, "rev-vdW-DF2": 1.26, "optB88-vdW": 1.24, "spread": "0.14 eV (10%)"}, "the_same_with_the_product_settled_to_a_lower_form_which_the_rates_do_not_use_eV": {"r²SCAN+rVV10": 0.88, "rev-vdW-DF2": 0.77, "optB88-vdW": 0.75, "spread": "0.13 eV (15%)"}, "vibrations": "calculated", "log10_rate_per_molecule_per_second": {"r²SCAN+rVV10": [-6.2, -4.1, -2.8], "rev-vdW-DF2": [-6.5, -4.3, -3.0], "optB88-vdW": [-7.0, -4.8, -3.3], "spread": [0.8, 0.7, 0.5]}, "notes_on_the_results": {"doubts": ["The layer is crowded, in that its weakest molecule gains 1.2 eV less than a lone one in r²SCAN+rVV10. Any one molecule's loss can relieve that, so a fast loss may only thin the layer."]}}, "notes_on_the_results": {"doubts": ["The program warned of the cell with 7 molecules (density in vacuum).", "The program warned of the cell with 8 molecules (density in vacuum).", "The program warned of the cell with 10 molecules (density in vacuum).", "The program warned of the cell with 11 molecules (density in vacuum).", "The program warned of the cell with 12 molecules (density in vacuum).", "The program warned of the cell with 13 molecules (density in vacuum).", "The program warned of the layer with a hole (density in vacuum)."]}}, "SiO₂": {"no_layer": "No layer was built, since by r²SCAN+rVV10 the whole molecule leaves within a second even at 100 °C, and no reaction that was found would leave a lasting product within an hour at 1 kPa and up to 400 °C."}}, "precursor_on_a_full_layer": {"Mo(110)": {"note": "These take the layer as given, though r²SCAN+rVV10 doesn't show it to stay at 250 or 400 or 550 °C.", "cell": "1.54 nm², with 148 atoms in the slab and its layer, 2×2 k-points and a cutoff of 510 eV", "doubts": ["Some of these results are doubtful; see the notes after them."], "whole_molecule": {"held_by": "the charge that it has traded with the surface, with no bond or hydrogen bond, going by distances", "shortest_distances_Å": {"its Mo to an inhibitor's H": 2.66}, "height_of_its_Mo_above_the_undisturbed_layer's_highest_heavy_atom_Å": 3.1, "bader_charge_of_the_bound_molecule_e": -0.97, "binding_energy_eV": {"r²SCAN+rVV10": -2.62, "rev-vdW-DF2": -2.05, "optB88-vdW": -2.3, "spread": "0.57 eV (22%)"}, "vibrations": "estimated", "desorption": {"log10_prefactor_per_second_at_400_C": 16.8, "log10_rate_constant_per_second": {"r²SCAN+rVV10": [-7.0, -1.7, 1.7], "rev-vdW-DF2": [-1.6, 2.6, 5.1], "optB88-vdW": [-3.9, 0.7, 3.7], "spread": [5.4, 4.3, 3.4]}}}, "note_on_the_rates": "They take the molecule to wait as the bound ion, whose coverage isn't known. An empty site's rate, which is an upper limit, has a log10 of 4.0 at 400 °C in r²SCAN+rVV10.", "other_reactions": [{"equation": "MoCl₅ → MoCl₄* + Cl*", "doubts": ["Some of these results are doubtful; see the notes after them."], "r²SCAN+rVV10": {"reaction_energy_eV": -1.64}, "notes_on_the_results": {"doubts": ["At 400 °C its product mostly falls back.", "Its saddle wasn't followed down to the reactants and the products.", "Its product has a MoCl₄ with no bond to the face or the layer. Whether that would stay wasn't calculated."]}}], "notes_on_the_results": {"doubts": ["The bound precursor is partly or wholly an ion, with no bond to the face or the layer. Such ions repel, so this binding holds only for about one to a cell, and doesn't show that they would fill the sites. No hybrid checked that transfer of charge, which semilocal functionals tend to overstate."]}}}, "precursor_on_a_layer_with_one_molecule_missing": {"Mo(110)": {"note": "These take the layer as given, though r²SCAN+rVV10 doesn't show it to stay at 250 or 400 or 550 °C.", "cell": "1.54 nm², with 143 atoms in the slab and its layer, 2×2 k-points and a cutoff of 510 eV", "doubts": ["Some of these results are doubtful; see the notes after them."], "not_searched": ["No further reaction was searched, since in the learned potential the precursor reacts freely with the face itself."], "whole_molecule": {"held_by": "the charge that it has traded with the surface, with no bond or hydrogen bond, going by distances", "shortest_distances_Å": {"its Cl to the face's Mo": 3.43}, "height_of_its_Mo_above_the_undisturbed_layer's_highest_heavy_atom_Å": 2.0, "bader_charge_of_the_bound_molecule_e": -1.33, "binding_energy_eV": {"r²SCAN+rVV10": -2.75, "rev-vdW-DF2": -2.06, "optB88-vdW": -2.31, "spread": "0.69 eV (25%)"}, "vibrations": "estimated", "desorption": {"log10_prefactor_per_second_at_400_C": 16.8, "log10_rate_constant_per_second": {"r²SCAN+rVV10": [-8.3, -2.7, 0.9], "rev-vdW-DF2": [-1.6, 2.5, 5.1], "optB88-vdW": [-4.1, 0.6, 3.5], "spread": [6.7, 5.2, 4.2]}}}, "note_on_the_rates": "They take the molecule to wait as the bound ion, whose coverage isn't known. An empty site's rate, which is an upper limit, has a log10 of 0.2 at 400 °C in r²SCAN+rVV10.", "notes_on_the_results": {"doubts": ["The bound precursor is partly or wholly an ion, with no bond to the face or the layer. Such ions repel, so this binding holds only for about one to a cell, and doesn't show that they would fill the sites. No hybrid checked that transfer of charge, which semilocal functionals tend to overstate."]}}}, "comparison": {"about": "These are calculated steps on ideal slabs, and no forecast of whether or where a film grows, even where the methods agree. A rule that we built on such steps called 22 of 50 published cases of selective deposition rightly (44%), where always saying “no selectivity” gets 25. What follows comes from the same states as the rates above. The precursor's uptake is how often an empty site gains it for at least a second. Where the bound molecule stays that long, every collision is assumed to count, less any that a calculated saddle before that state turns back. Otherwise it's the collisions times the chance of its likeliest reaction that leaves its central atom there. It has a range where a product can fall back or carry that atom off, or where the whole molecule, if it ignored its neighbours, would fill most sites but leaves within a second, as the further step that uses that state up takes a second or no time. Where r²SCAN+rVV10 has a by-product leave within that second, its calculated exit is the further step, and gives no range. By our own criterion the inhibitor stays where a lone molecule takes the layer's form within 100 s at 100 Pa, and then can't return to the gas within a second. A form that loses an H to a metal, or an acidic one to a bare metallic nitride's N or a metal's adsorbed O (whose hop to the metal is assumed), stays instead unless it's over 0.2 eV uphill in free energy, with that H adsorbed or gone as H₂ at 0.1 Pa, and always where we lack the H's energy. The layer is then taken to be complete, unless heat removes one of its molecules, or takes one over the top of a scission on a metal (other than a β hydrogen's), within a second, which may only thin it, and the precursor then has no rate. Nor has it where a form that wouldn't last crosses such a top, or loses one of two fragments other than H, sooner than it returns to the gas. Otherwise, where no form stays the surface is taken to be clean, though a few molecules may still break there, and where only another form does, whose layer wasn't calculated, the precursor has no rate. A layer is full by our own cut-off on what a further molecule gains, and a missing molecule's site is as it was before the inhibitor came. Further bonds, cross-links and reactions of a molecule's leftover ligands are left out, and only a few sorts of loss were searched. A form that has given off a by-product is assumed not to return, though on a hydroxylated oxide it might, by taking a neighbouring OH's proton.", "the_inhibitor's_fate": {"Mo(110)": {"r²SCAN+rVV10": ["thins or decomposes", "thins or decomposes", "thins or decomposes"], "rev-vdW-DF2": ["thins or decomposes", "thins or decomposes", "thins or decomposes"], "optB88-vdW": ["thins or decomposes", "thins or decomposes", "thins or decomposes"]}, "SiO₂": {"r²SCAN+rVV10": ["reacts too slowly to stay", "reacts too slowly to stay", "reacts too slowly to stay"], "rev-vdW-DF2": ["reacts too slowly to stay", "reacts too slowly to stay", "reacts too slowly to stay"], "optB88-vdW": ["reacts too slowly to stay", "reacts too slowly to stay", "reacts too slowly to stay"], "HSE06-D3(BJ)": ["reacts too slowly to stay", "reacts too slowly to stay", "reacts too slowly to stay"], "ωB97M-V": ["reacts too slowly to stay", "reacts too slowly to stay", "reacts too slowly to stay"]}}, "log10_of_the_precursor's_uptake_on_Mo(110)_over_that_on_SiO₂": {"without the inhibitor": {"r²SCAN+rVV10": [1.0, 1.8, 2.2], "rev-vdW-DF2": [2.0, 2.5, 2.8], "optB88-vdW": [0.0, 0.4, 1.0], "spread": [2.0, 2.1, 1.8]}}, "at_400_C": {"the inhibitor": "By r²SCAN+rVV10, on Mo(110) the inhibitor thins or decomposes, and on SiO₂ it reacts too slowly to stay. On Mo(110) heat breaks up a better-held molecule of the layer in very roughly 10^-8 s (CH₃S* → CH₃* + S*, -0.2 eV), though its fragments may rejoin. What that leaves can differ from the calculated gap.", "without the inhibitor": "By r²SCAN+rVV10, on Mo(110) the precursor binds by 6.8 eV and stays, and is assumed to be taken up at every collision, which is an upper limit, as any barrier on its way in is left out. On SiO₂ the precursor is taken up by reacting (O–H* + MoCl₅ → O–MoCl₄* + HCl), at about 10^2 s⁻¹. On SiO₂ that reaction may have an easier way than the one that is given, so the rate may be too low. Its calculated uptake is at least tenfold faster on Mo(110) by r²SCAN+rVV10 and rev-vdW-DF2, but within tenfold on the two by optB88-vdW. It's over 1 s⁻¹ on both by all 3 methods."}}, "run_times": {"about": "Measured hours of all the calculations that this pair draws on, most of which other records share. A card is a GPU.", "programs": ["dft", "dft", "PET-MAD-S 1.6.0", "simple-dftd3 1.7"], "r²SCAN+rVV10": {"core_hours": 1181.92}, "rev-vdW-DF2": {"core_hours": 144.12}, "optB88-vdW": {"core_hours": 116.87}, "HSE06-D3(BJ)": {"core_hours": 2.19, "card_hours": 0.1}, "ωB97M-V": {"core_hours": 2.12, "card_hours": 0.08}, "searches, and other runs": {"core_hours": 386.17, "card_hours": 0.2}}}